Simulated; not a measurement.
{"formula": "NiPd4", "space_group": "I4/mmm", "property": "vacancy", "of": {"defect": "Pd vacancy", "site": ["Pd", "4e", 0, 0, 0.1968], "charge": 0}, "method": {"name": "r²SCAN supercell, relaxed in a fixed cell", "program": "dft", "known_error": "In 25 pure metals the vacancy's energy was 0.3 eV from the measured one on average and up to 1.1 eV off; no alloy or metallic compound was checked, and of magnetic compounds only two oxides, whose O vacancies were 0.3 and 0.9 eV too high."}, "notes": ["It is in a ferromagnetic supercell of 60 atoms that repeats every 9.9 Å.", "An element's sites are numbered in the order in which the structure lists them.", "The remaining notes are on the crystal's structure and ground state.", "r²SCAN can give a metal moments that are too large, or that the real one lacks, and can choose the wrong order."], "caution": "Some of these results are doubtful; see the notes after them.", "values": {"formation_energy_with_its_atom_put_in_its_element_eV": 1.3, "the_same_with_no_atom_moved_eV": 1.4, "element_as": "fcc Pd (space group Fm-3m, ferromagnetic in r²SCAN, unlike the real metal; the moments lower that metal by about 10 meV per Pd atom)", "change_of_net_moment_muB": 0.2}, "structure": {"cell": {"a": 2.746, "c": 18.782}, "sites": [["Ni", "2a", 0, 0, 0], ["Pd", "4e", 0, 0, 0.1968], ["Pd", "4e", 0, 0, 0.4103]], "relaxed_in": "r²SCAN", "starting_structure": "a calculated one from the Alexandria database"}, "ground_state": {"method": "r²SCAN", "program": "dft", "energy_above_hull_meV_per_atom": 2, "magnetic_order": "ferromagnetic"}, "notes_on_the_results": {"notes": ["Of the sites that DFT relaxed, the cheapest is Pd1.", "Relaxing moves the nearest atoms: 12 Pd by 0.04 Å inwards on average.", "A learned potential (PET-OMat) gave DFT its first guesses, and found no other low minimum by pushing the atoms around this vacancy. Also relaxed: Pd2, 0.09 eV higher (its largest move is Ni's 0.07 Å).", "The crystal lies above a mixture that has elemental Pd, so Pd's chemical potential in it may be above the element's, which would raise the energy by as much."]}, "run_times": {"this_property": ["The learned potential PET-OMat, relaxations of a supercell with a vacancy (59 atoms, 2 defect positions): 28 s on 16 vCPUs (Intel Xeon).", "r²SCAN relaxation in a fixed cell, 3 runs (3×3×3 k-mesh, spin-polarised): from 10 min (60 atoms, 4 steps) to 17 min (59 atoms, 5 steps) on 16 vCPUs (Intel Xeon), summing to 39 min.", "r²SCAN single point (5 atoms, 2,304 k-points, spin-polarised): 11 s on one H100 GPU.", "r²SCAN single point (5 atoms, 324 k-points, spin-polarised): 37 s on 4 vCPUs (AMD EPYC 9R45).", "r²SCAN single point, 4 runs (59 atoms, spin-polarised): from 9.2 min (3×3×3 k-mesh) to 50 min (192 k-points) on 16 vCPUs (Intel Xeon), summing to 1.9 h.", "r²SCAN single point (60 atoms, 192 k-points, spin-polarised): 26 min on 32 vCPUs (Intel Xeon).", "Together these used 56 vCPU-hours and 11 s of an H100.", "Its runs, timed or not, include those on the perfect crystal, but not any shared ones behind its element's energy."]}}